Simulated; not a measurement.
{"step": "chd* → cyclo[CH2CHCHCHCHCH]* + H*", "abbreviations": {"chd": "1,3-cyclohexadiene, C6H8"}, "face": "Ni(111)", "about": "Part of a network of reactions for the thermal atomic layer deposition of Ni on itself. The slab was cut from the crystal at rev-vdW-DF2's lattice (a = 3.497 Å), and is 6.1 Å thick, with its lowest 50% of atoms held. It's a magnet in rev-vdW-DF2, with up to 0.7 μB on an atom, and the learned potentials that proposed its structures take no spin. In rev-vdW-DF2's tests of this slab with Cl, CO and an adatom, a finer k-mesh than the energies' moved an energy of adsorption by up to 0.01 eV (0.8%), a wider cell (where the site was the same) by 0.007 eV (0.4%), and more held layers by 0.01 eV (0.6%), where the percentages are of those energies' mean size. r²SCAN+rVV10 makes the clean slab a stronger magnet than rev-vdW-DF2 does (0.81 μB an atom against 0.65), and can stand apart on it: counted from CH₄ and H₂, it puts a C atom 0.48 eV higher, against at most 0.13 on the pure metals without spin.", "method": "Plane-wave PAW DFT in our DFT code. rev-vdW-DF2 made the structures and vibrations, from starts that learned potentials proposed, and r²SCAN+rVV10, optB88-vdW and RPBE are single points on those structures. optB88-vdW is close kin to rev-vdW-DF2, so their agreement shows little, and RPBE has no dispersion, so it binds large fragments too weakly. A star marks what is adsorbed. Each fragment is alone in its cell on a clean face, where a film that grows is crowded and rough. Energies are electronic, with no zero-point energy unless they say so. The slab is Ni64, with its lowest 32 atoms held, in a cell of 0.85 nm² by 22.5 Å, with a dipole correction. Its k-mesh is 2×2 shifted for structures and 3×3 shifted for energies, which are extrapolated from a Gaussian smearing of 0.2 eV. Each energy had a search for lower electronic states. rev-vdW-DF2's also tested for a magnet, and the other methods have spin only where it found one. Wavenumbers are with the slab held still, so by the reduced mass the stretch of a bond to one of its atoms is too low, by up to about half where that atom is much the lighter. Reactants and products are each at their lowest found, and apart, from runs that aren't among those timed here. Free molecules and solids were relaxed in rev-vdW-DF2 too, in cells and meshes of their own, and each method has one cutoff for them and the slab. Atoms count as bonded within 1.22 times the sum of their covalent radii plus 0.1 Å, and hollows of different stacking aren't told apart.", "search": "The learned potential PET-MAD began 18 scans and 40 guesses with the bonds half made, and refined the lowest, which it also tried at 24 other places. Another learned potential climbed from 32 copies of the lowest tops. DFT tried 1 of the lowest paths, and a lower one may exist. Moves between sites and conformers are taken to be faster than the step. One calculator jumped between all these structures, which is the likely cause of any warning on its trajectory's energy.", "known_errors": ["Against 15 barriers of small molecules on Ru, Rh, Ir and NiAl, derived from measurements (three are those of functionals that match molecular beams, one of them RPBE), the mean absolute error was 0.41 eV (46% of the mean size) in rev-vdW-DF2, 0.50 (55%) in r²SCAN+rVV10, 0.35 (39%) in optB88-vdW and 0.16 (18%) in RPBE. On average rev-vdW-DF2 put the 7 from the gas 0.56 eV (77%) too low, the 5 splittings on the surface 0.29 eV (31%) too low and the 3 recombinations 0.28 eV (22%) too high. In rev-vdW-DF2, 29 differences between them of over 0.2 eV (0.87 on average) were 58% off, and 86% had the right sign. So rev-vdW-DF2 missed our pass mark (0.2 eV and 25%, with differences under 50% off and 85% right in sign). RPBE met it. Trends between faces are barely tested. No measured case had a halogen, a precursor or a large ligand, or was on Mo or a silicide.", "A random 162 steps were searched again on PET-MAD alone, about three times as hard and from another seed. In rev-vdW-DF2 its top was over 0.1 eV lower (about 14% of a typical barrier) in 24, and that much higher in 11. Only 10 of the lower ones were converged saddles that lead to the products, and those were at most 0.5 eV lower.", "As a test of the program alone, VASP made r²SCAN+rVV10 single points on the same structures for 1099 steps of smaller fragments without spin. Its barriers differed from our DFT code's by a mean 0.004 eV (0.6% of their mean size), and by at most 0.03."], "outcome": "The top is a saddle that was converged on DFT's forces, with a negative curvature along its mode. DFT relaxations from its two sides gave the structures before and after it. Those could stop at 0.05 eV/Å, so either may be a shelf and no true minimum.", "top_above_the_reactants_eV": {"rev-vdW-DF2": 0.15, "r²SCAN+rVV10": 0.11, "optB88-vdW": 0.26, "RPBE": 0.3, "range": "0.19 eV, 93% of their mean size (0.15 eV without RPBE)"}, "top_above_the_free_molecule_eV": {"rev-vdW-DF2": -1.65, "r²SCAN+rVV10": -1.85, "optB88-vdW": -1.46, "RPBE": 0.18, "range": "2.03 eV, 158% of their mean size (0.39 eV without RPBE)", "signs": "differ, but only by RPBE's"}, "reaction_energy_eV": {"rev-vdW-DF2": -0.55, "r²SCAN+rVV10": -0.64, "optB88-vdW": -0.47, "RPBE": -0.35, "range": "0.29 eV, 58% of their mean size (0.17 eV without RPBE)", "signs": "agree"}, "rates": {"about": "By transition-state theory, at kT/h over the highest in free energy of the top and the two sides, with no tunnelling, diffusion or count of equivalent paths. Where two fragments meet, a constant is per site, and is to be multiplied by both coverages. The adsorbate's atoms vibrate harmonically on a rigid slab, with imaginary modes and those under 50 cm⁻¹ raised to that, which understates the entropy of what is loosely bound.", "°C": [200, 300, 400], "forward": {"rev-vdW-DF2_zero_point_change_to_the_top_eV": -0.13, "rev-vdW-DF2_prefactor_over_the_top_at_300_°C_per_s": "4.7e+12", "log10_rate_constant_per_s": {"rev-vdW-DF2": [12.5, 12.5, 12.6], "r²SCAN+rVV10": [12.8, 12.9, 12.9], "optB88-vdW": [11.3, 11.6, 11.8], "RPBE": [10.8, 11.2, 11.4], "range": [2.0, 1.7, 1.5], "range_without_RPBE": [1.5, 1.3, 1.1]}}, "backward": {"rev-vdW-DF2_zero_point_change_to_the_top_eV": -0.02, "rev-vdW-DF2_prefactor_over_the_top_at_300_°C_per_s": "7.5e+12", "log10_rate_constant_per_s": {"rev-vdW-DF2": [5.6, 6.9, 7.8], "r²SCAN+rVV10": [5.0, 6.4, 7.4], "optB88-vdW": [5.2, 6.6, 7.6], "RPBE": [6.1, 7.3, 8.1], "range": [1.1, 0.9, 0.7], "range_without_RPBE": [0.6, 0.5, 0.4]}}, "from_the_gas": {"about": "Of an ideal gas that is trapped at every collision, and then either leaves or takes this step, on 15 sites a nm².", "collisions_per_site_and_s_at_10_Pa": [9000.0, 8200.0, 7600.0], "log10_chance_per_collision": {"rev-vdW-DF2": [0.0, 0.0, 0.0], "r²SCAN+rVV10": [0.0, 0.0, 0.0], "optB88-vdW": [0.0, 0.0, 0.0], "RPBE": [-5.7, -5.5, -5.4], "range": [5.7, 5.5, 5.4], "range_without_RPBE": [0.0, 0.0, 0.0]}}}, "in_rev-vdW-DF2": {"apart": {"chd*": "C to 1 Ni (×4)", "cyclo[CH2CHCHCHCHCH]*": "C to 1 Ni (×5)", "H*": "H to 3 Ni"}, "along_the_path": {"before": {"eV_against_the_top_on_the_structures_mesh": -0.14, "parting_C10–H12_Å": 1.13, "bonded": "C to 1 Ni (×4)"}, "top": {"eV_against_the_top_on_the_structures_mesh": 0.0, "parting_C10–H12_Å": 1.38, "bonded": "C to 1 Ni (×5); H to 1 Ni"}, "after": {"eV_against_the_top_on_the_structures_mesh": -0.45, "parting_C10–H12_Å": 2.39, "bonded": "C to 1 Ni (×5); H to 3 Ni"}}, "at_the_top": {"bonds_to_the_slab_Å": {"C1–Ni(s)": [1.97], "C3–Ni(s)": [2.21], "C5–Ni(s)": [2.0], "C10–Ni(s)": [2.12], "H12–Ni(s)": [1.61], "C13–Ni(s)": [2.14]}, "own_bonds_Å": {"C1–C3": 1.45, "C3–C5": 1.44, "C5–C7": 1.51, "C7–C10": 1.52, "C10–H12": 1.38, "C1–C13": 1.45, "C10–C13": 1.48}, "bader_charge_e": -0.31, "bader_charges_e": {"C1": -0.1, "C3": -0.14, "C5": -0.1, "C7": 0.06, "C10": -0.08, "C13": -0.14}, "work_function_eV": {"clean": 5.33, "with_it": 4.0}, "d_band_centre_of_the_bonded_atoms_when_clean_eV": -1.46, "moment_of_the_cell_μB": {"clean": 41.45, "with_it": 39.79}, "largest_move_of_a_slab_atom_Å": 0.19, "wavenumbers_cm-1": "591i 78 97 103 230 271 286 406 486 509 520 587 659 743 774 821 824 869 895 917 946 985 1045 1087 1112 1118 1171 1231 1274 1318 1341 1363 1372 1414 1572 2855 2892 2953 2980 2996 3018 3037", "structure_Å": "C1 0.00 0.00 2.01; H2 0.86 -0.53 2.43; C3 0.04 1.45 1.94; H4 1.01 1.94 2.12; C5 -1.17 2.21 2.14; H6 -1.03 3.25 2.43; C7 -2.31 1.49 2.82; H8 -2.07 1.40 3.90; H9 -3.24 2.08 2.75; C10 -2.52 0.09 2.27; H11 -3.25 -0.51 2.84; H12 -3.42 0.35 1.26; C13 -1.29 -0.67 1.97; H14 -1.28 -1.73 2.25; Ni(s) 0.15 -0.18 0.05; Ni(s) -1.10 2.07 0.15; Ni(s) -2.36 -0.21 0.18"}}, "notes": ["No barrier was sought between the gas and its adsorbed state."], "run_times": ["a search for a fragment's poses with the learned potential PET-MAD (78 atoms): 805 s on 16 vCPUs (AMD EPYC).", "a search for a step's saddles with the learned potential PET-MAD (78 atoms): 1,207 s on 16 vCPUs (Intel Xeon).", "rev-vdW-DF2 search for a saddle and its ends in our DFT code, with the learned potential PET-MAD choosing the steps (78 atoms): 816 s on 16 vCPUs (AMD EPYC).", "rev-vdW-DF2 relaxation of a slab in our DFT code (64 atoms): 78 s on 16 vCPUs (AMD EPYC).", "rev-vdW-DF2 single point on a slab in our DFT code, with a search for lower electronic states, 3 runs (64 to 78 atoms): 145 to 222 s each on 16 vCPUs (AMD EPYC, Intel Xeon).", "r²SCAN+rVV10 single point on a slab in our DFT code, with a search for lower electronic states, 2 runs (64 to 78 atoms): 550 to 561 s each on 16 vCPUs (AMD EPYC, Intel Xeon).", "optB88-vdW single point on a slab in our DFT code, with a search for lower electronic states, 2 runs (64 to 78 atoms): 158 to 214 s each on 16 vCPUs (AMD EPYC).", "RPBE single point on a slab in our DFT code, with a search for lower electronic states, 2 runs (64 to 78 atoms): 136 to 316 s each on 16 vCPUs (AMD EPYC, Intel Xeon).", "searches for saddles and their ends with a learned potential, and not DFT (78 atoms): 16 s on one shared H100.", "rev-vdW-DF2 force constants of an adsorbate by finite differences in our DFT code, 3 runs (78 atoms): 412 to 2,410 s each on 16 vCPUs (AMD EPYC, Intel Xeon)."]}